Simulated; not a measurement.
{"title": "Diffusion of Y through RuTi, by Ru vacancies", "series": ["Guests in RuTi, on the Ru site", "Y in intermetallic compounds, on a host atom's site"], "method": "Plane-wave PAW DFT in our DFT code, in a neutral periodic cell of the ideal crystal, of fixed size, at 0 K, with no zero-point energy or spin–orbit coupling. The learned potential PET-OMat-S 1.0 proposed starting structures, and gives none of the values. r²SCAN relaxed them with quicker settings: a 2×2×2 k-mesh, a smearing of 0.2 eV, coarser grids, larger cores for a host's late metals, and plane waves that fade out around 390 eV. r²SCAN's energies are single points at those structures, on a 5×5×5 mesh (interpolated from a coarser one) with that cutoff at 450 eV and a search for lower electronic and magnetic states, and are extrapolated from a smearing of 0.1 eV to none. PBEsol, RPBE and optB86b-vdW gave single points on the coarse mesh, with spin only where r²SCAN has moments and with those structures stretched to each one's own lattice, and take r²SCAN's correction for the mesh.", "search": "The potential found 7 forms and tried 44 paths between them. r²SCAN then made 7 relaxations, screened the saddles that could matter by single points, and made 5 climbing-image elastic bands, from bent starts. No saddle's vibrations were calculated. The search allows one vacancy, within 5.6 Å of the guest, and at most one host atom on a wrong site, so it leaves out clusters of vacancies. This is diffusion through the perfect lattice, while in a real film grain boundaries are often much faster.", "definitions": "The migration barrier is the highest saddle of the lowest path found on which the guest can travel without end, over the defect's lowest form. The pair has to travel as a whole, so the vacancy must also get round the guest, or leave it and come back. A binding energy is positive where the two attract. The activation energies are the highest saddle over the lone guest on its site, with and without the cost of making the vacancy, and hold at low temperature while few guests are paired. But where a vacancy costs less than the binding energy, most guests on these sites are paired in equilibrium, so the one with equilibrium vacancies counts from the pair, and equals the migration barrier. Clusters aren't allowed for. A guest that prefers another sort of site has to pay that difference too. A removed host atom goes to a reservoir at either of two limits. Each is where the host meets that pure element (hexagonal close-packed Ru; hexagonal close-packed Ti) or, if that comes first, where the other element's vacancies cost nothing. Each method has its own limits, which are named as in r²SCAN. These are outer bounds, which ignore antisites, the host's other compounds and any that the guest would form. A relaxation volume is by how much the defect would swell a free crystal, and directions are on the conventional cell's three axes.", "known_errors": "Against measurements, the main method's activation energies with equilibrium vacancies, taken at a pure element's chemical potential or midway between the two and not at these records' narrower limits, were 51% off on average (2.25 eV, and at worst 101% too high, for Mo in MoSi₂) for 10 cases in TiC, ZrC, NbC, NiAl, MoSi₂, TiSi₂, CoSi₂ and TiN, and 9 were too high. That misses our mark for the values. The other functionals erred alike. The cell's size and the search's limits explain a part. The rest, which wasn't tested, is probably that real samples are off stoichiometry, and diffuse by clusters of defects or along boundaries. So diffusion in a real film may be many decades faster. The barrier wasn't checked apart from the other terms. In tests, a final mesh 1.6 times as dense moved 9 barriers by 0.01 eV on average (0.4% of their size, and 0.03 eV at most), and 21 vacancies' formation energies by 0.03 eV on average (1.4% of their size, and 0.13 eV at most). Cells of twice the size moved 14 barriers by 0.09 eV on average (3.0% of their size, and 0.39 eV at most), and 12 vacancies' formation energies by 0.07 eV on average (2.3% of their size, and 0.29 eV at most). VASP in our DFT code's place moved 7 barriers by 0.01 eV on average (0.3% of their size, and 0.02 eV at most), and 4 vacancies' formation energies by 0.01 eV on average (0.3% of their size, and 0.02 eV at most). The search can miss a lower path or form. Of 53 routes that a test searched again, twice as hard and with other potentials, 4 ended with a saddle or a resting form over 0.1 eV lower, and 2 with one that much higher, by up to 23% of the barrier. Binding energies are less sure in proportion. The denser mesh moved 7 of them by 0.03 eV on average (9% of their size, and 0.06 eV at most), and the larger cells moved 10 by 0.04 eV (10%, and 0.14 eV at most).", "doubts": ["Some of these results are doubtful; see the notes after them."], "host": {"name": "RuTi", "structure": "CsCl type", "space_group": "Pm-3m (221)", "r²SCAN lattice constants, Å": [3.066, 3.066, 3.066], "r²SCAN bulk modulus, GPa": 229, "supercell": "108 sites, at least 13.01 Å from their images", "formation energy, eV per atom": {"r²SCAN": -0.85, "PBEsol": -0.75, "RPBE": -0.74, "optB86b-vdW": -0.76}, "r²SCAN mean Bader charges, e": {"Ru": -1.45, "Ti": 1.45}, "r²SCAN chemical potentials, in eV from the pure elements'": {"Ru-rich": {"Ru": 0.0, "Ti": -1.7}, "Ti-rich": {"Ru": -1.7, "Ti": 0.0}}}, "values": {"migration barrier, eV": {"PBEsol": 4.44, "RPBE": 4.17, "optB86b-vdW": 4.33}, "vacancy's formation energy, eV": {"against pure Ru": {"r²SCAN": 2.89, "PBEsol": 2.72, "RPBE": 2.51, "optB86b-vdW": 2.67}, "Ru-rich": {"r²SCAN": 2.89, "PBEsol": 2.72, "RPBE": 2.51, "optB86b-vdW": 2.67}, "Ti-rich": {"r²SCAN": 1.19, "PBEsol": 1.21, "RPBE": 1.03, "optB86b-vdW": 1.14}}, "activation energy with equilibrium vacancies, eV": {"Ru-rich": {"PBEsol": 6.15, "RPBE": 5.57, "optB86b-vdW": 5.95}, "Ti-rich": {"PBEsol": 4.64, "RPBE": 4.17, "optB86b-vdW": 4.42}}, "binding energy of the lowest pair, eV": {"PBEsol": 1.01, "RPBE": 1.12, "optB86b-vdW": 1.05}, "activation energy at a fixed concentration of vacancies, eV": {"PBEsol": 3.43, "RPBE": 3.06, "optB86b-vdW": 3.28}, "r²SCAN binding energy of a pair 5.31 Å apart, partly with the quicker settings, eV": 0.53, "the path's highest hop that moves the guest": {"in which": "an atom of Ti moves 2.52 Å and the guest moves 2.31 Å", "its top over the lowest pair, eV": {"r²SCAN": 2.0, "PBEsol": 1.7, "RPBE": 1.73, "optB86b-vdW": 1.76}}, "directions": "That barrier is for travel in all three dimensions."}, "rates": {"about": "Each is log₁₀ of a rate in s⁻¹, as ν exp(−E/kT) with that functional's energy. ν is 4.5 THz, the frequency in a sine-shaped well of the limiting hop's r²SCAN height, length and mass. That leaves out the entropy and the number of equivalent hops, which can add two or more decades, and an error of 0.1 eV is 0.75 decades at 400 °C.", "one pair's passages over the highest saddle": {"100 °C": {"r²SCAN": -48.4, "PBEsol": -47.3, "RPBE": -43.7, "optB86b-vdW": -45.8}, "400 °C": {"r²SCAN": -21.2, "PBEsol": -20.6, "RPBE": -18.6, "optB86b-vdW": -19.8}, "800 °C": {"r²SCAN": -8.6, "PBEsol": -8.2, "RPBE": -6.9, "optB86b-vdW": -7.7}}}, "the lowest form, in r²SCAN": {"form": "The guest is on a site of Ti, 0.29 Å from its centre. Empty or shared site: Ru (2.4 Å from the guest). An atom of Ti (2.9 Å from the guest) stands on a site of Ru.", "guest's nearest atoms' distances, Å": {"Ru": [2.71, 2.71, 2.71, 2.83, 2.83, 2.83], "Ti": [2.94, 2.99, 2.99, 2.99, 3.27, 3.27, 3.27]}, "guest's Bader charge, e": 1.41, "guest's Bader volume, Å³": 13.6, "guest's moment, μB": 0.07, "relaxation volume, Å³": 9.7, "atoms around the guest (x y z from it, Å)": "Ru 1.44 1.79 -1.44; Ru -1.79 -1.44 -1.44; Ru 1.44 -1.44 1.79; Ru -1.74 1.74 -1.41; Ru -1.74 -1.41 1.74; Ru 1.41 1.74 1.74; Ti -1.70 1.70 1.70; Ti -0.17 0.17 -2.98; Ti -0.17 -2.98 0.17; Ti 2.98 0.17 0.17; Ti -0.13 0.13 3.27; Ti -3.27 0.13 0.13; Ti -0.13 3.27 0.13"}, "the highest saddle, in r²SCAN": {"on a hop in which": "an atom of Ru moves 3.24 Å", "that atom's nearest atoms' distances, Å": {"Ti": [2.15, 2.42, 2.44], "Y": [2.52]}, "guest's nearest atoms' distances, Å": {"Ru": [2.52, 2.77, 2.78, 2.8, 2.8, 2.82], "Ti": [2.81, 3.07, 3.1, 3.11, 3.14, 3.23, 3.23]}, "guest's Bader volume, Å³": 13.4, "guest's moment, μB": 0.09, "relaxation volume, Å³": 15.8, "atoms around the guest (x y z from it, Å)": "Ru -1.80 -0.02 -1.77; Ru 1.74 1.56 -1.49; Ru -1.49 1.56 1.75; Ru 1.75 -1.61 -1.48; Ru -1.48 -1.61 1.75; Ti 1.64 -1.60 1.64; Ru 1.66 1.55 1.67; Ti 0.10 3.07 0.11; Ti 0.25 -0.03 -3.09; Ti -3.09 -0.03 0.28; Ti 0.07 -3.14 0.07; Ti 3.23 0.00 0.06; Ti 0.06 0.00 3.23"}, "path": {"about": "Energies here are r²SCAN's with the quicker settings, over form A, which is the lowest with the final ones. These hops can be repeated without end, and each round advances the guest by 2.17 Å along [1 0 1] on average.", "forms": {"A": {"energy, eV": 0.0, "form": "The guest is on a site of Ti, 0.29 Å from its centre. Empty or shared site: Ru (2.4 Å from the guest). An atom of Ti (2.9 Å from the guest) stands on a site of Ru."}, "B": {"energy, eV": 0.01, "form": "The guest is on a site of Ti, 0.26 Å from its centre. Empty or shared site: Ru (2.4 Å from the guest). An atom of Ti (2.8 Å from the guest) stands on a site of Ru."}, "C": {"energy, eV": 0.87, "form": "The guest is on a site of Ru, 0.11 Å from its centre. Empty site: Ru (4.2 Å from the guest)."}}, "hops": [{"from": "A", "to": "B", "in which": "an atom of Ru moves 3.24 Å", "top, eV": 4.45}, {"from": "B", "to": "C", "in which": "an atom of Ti moves 2.52 Å and the guest moves 2.31 Å", "top, eV": 1.68}, {"from": "C", "to": "B", "in which": "an atom of Ti moves 2.52 Å and the guest moves 2.31 Å", "top, eV": 1.68}, {"from": "B", "to": "B", "in which": "an atom of Ti moves 2.66 Å and an atom of Ti moves 2.66 Å", "top, eV": 2.33}, {"from": "B", "to": "A", "in which": "an atom of Ru moves 3.24 Å", "top, eV": 4.45}]}, "notes_on_the_results": {"doubts": ["The final run for the lowest pair fell 0.34 eV into another electronic or magnetic state, and the atoms weren't relaxed again.", "The final run for the highest saddle fell 0.30 eV into another electronic or magnetic state, and the atoms weren't relaxed again.", "In r²SCAN the guest and a vacancy on the Ru sites still attract by 0.53 eV when 5.31 Å apart. If that comes from the cell's size, that site's solution, binding and activation energies are off by up to as much.", "The final run for another saddle fell 0.24 eV into another electronic or magnetic state, and the atoms weren't relaxed again.", "A host atom's hop limits the path, and atoms can take wrong sites well under its top. Cycles with two host atoms on wrong sites weren't tried, so the barrier is an upper bound.", "The host's atoms are arranged otherwise in the lowest pair than round the lone vacancy. The other methods take r²SCAN's choice for each, which may itself make their binding energies differ."]}, "run_times": ["r²SCAN relaxation of the perfect supercell, in our DFT code (108 atoms): 68 s on 16 vCPUs (AMD EPYC).", "r²SCAN single points at the full cutoff, on the fine mesh with a search for lower electronic states, and on the coarse mesh, in our DFT code, 2 runs (107 to 108 atoms): 961 to 1,206 s each on 16 vCPUs (AMD EPYC).", "single points in PBEsol, RPBE, optB86b-vdW, in our DFT code, 2 runs (107 to 108 atoms): 183 to 217 s each on 8 vCPUs (AMD EPYC).", "relaxations of a reference crystal or molecule in each functional, in our DFT code, 8 runs (2 atoms): 6 to 14 s each on 8 vCPUs (AMD EPYC).", "a search for forms and paths with the learned potential PET-OMat-S 1.0, which only proposes structures (107 atoms): 456 s on 8 vCPUs (AMD EPYC).", "a stretch of the search for the lowest path, which is many r²SCAN relaxations and elastic bands, in our DFT code (107 atoms): 108 s on one H100.", "r²SCAN single points at the full cutoff, on the fine mesh with a search for lower electronic states, and on the coarse mesh, in our DFT code, 5 runs (107 to 108 atoms): 42 to 76 s each on one H100.", "single points in PBEsol, RPBE, optB86b-vdW, in our DFT code, 2 runs (107 to 108 atoms): 17 to 112 s each on one H100.", "a search for single sites' forms with the learned potential PET-OMat-S 1.0, which only proposes structures, 2 runs (107 to 108 atoms): 37 to 382 s each on 4 vCPUs (AMD EPYC, Intel Xeon).", "r²SCAN relaxations of one site, in our DFT code, 2 runs (107 to 108 atoms): 60 to 111 s each on 8 vCPUs (AMD EPYC, AMD EPYC 9755)."]}